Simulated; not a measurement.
{"formula": "CsSbS2", "space_group": "P2_1/c", "property": "the gap and the moments in a hybrid functional", "method": {"name": "a hybrid functional, starting from the crystal as relaxed in r²SCAN+rVV10", "program": "dft", "settings": {"hybrid": "B3LYP"}, "run_in": "B3LYP", "as_run": ["The DFT code calculated the crystal as relaxed in r²SCAN+rVV10, with no atom moved, in B3LYP, which has 20% exact exchange at every range, with parameters fitted to molecules."], "in_general": "Bands and any moments are made self-consistent in the hybrid from the ground state's magnetic order, with atoms held and without spin–orbit coupling. The less a crystal screens, the more exact exchange it needs. In our tests against 125 nonmagnetic solids' measured gaps, HSE06 was mostly nearer where PBE0 gave under 5 eV, which averaged 0.5 too wide. PBE0 was nearer above. Beyond 6.5 eV both fell short. The DFT code gives the levels and the moments, and our own scripts find the band edges among them."}, "notes": ["The DFT code calculated the crystal as relaxed in r²SCAN+rVV10, with no atom moved, in B3LYP, which has 20% exact exchange at every range, with parameters fitted to molecules."], "values": {"band_gap_by_B3LYP_in_eV": 3.03}, "structure": {"cell": {"a": 7.539, "b": 9.802, "c": 7.121, "beta": 102.32}, "sites": [["Cs", "4e", 0.1564, 0.0688, 0.2896], ["Sb", "4e", 0.4059, 0.6675, 0.3617], ["S", "4e", 0.1849, 0.7452, 0.547], ["S", "4e", 0.3174, 0.0655, 0.8019]], "relaxed_in": "r²SCAN+rVV10", "starting_structure": "a measured one from the Crystallography Open Database"}, "notes_on_the_results": {"notes": ["Band gap (B3LYP): 3.03 eV, indirect, from a point near k = (0.05, 0, 0.34) to a point near k = (0.33, 0, 0). The least direct gap is 3.22 eV, at a point near k = (0.5, 0.25, 0). r²SCAN+rVV10's own gap is 2.15 eV, and its least direct gap is 2.33 eV. Here k is in the reciprocal axes of the conventional cell."]}, "run_times": {"this_calculation": ["B3LYP single point with band energies (16 atoms, 20 k-points, bands at 10 k-points): 50 s on 16 vCPUs (AMD EPYC)."]}}